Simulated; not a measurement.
{"formula": "BaInF5", "space_group": "P2_1/c", "property": "band gap under pressure", "method": {"name": "r²SCAN, from cells of slightly less and more volume with the shape and atoms relaxed, at 0 K", "program": "dft", "known_error": "In our tests of r²SCAN on nine mostly stiff crystals without moments, the gap's dE/d ln V was on average 1.0 eV from the measured one and its dE/dP 7 meV per GPa, though a soft crystal's error per GPa can be many times that."}, "notes": ["The remaining notes are on the crystal's structure and ground state.", "The gap of a halide in r²SCAN is typically 25 to 35% too narrow, by our tests."], "caution": "Some of these results are doubtful; see the notes after them.", "structure": {"cell": {"a": 7.588, "b": 7.707, "c": 15.619, "beta": 95.66}, "sites": [["Ba", "4e", 0.003, 0.1484, 0.363], ["Ba", "4e", 0.303, 0.6547, 0.4131], ["In", "4e", 0.1923, 0.1806, 0.1247], ["In", "4e", 0.4947, 0.1196, 0.3378], ["F", "4e", 0.0073, 0.5165, 0.604], ["F", "4e", 0.0243, 0.2006, 0.705], ["F", "4e", 0.0392, 0.1705, 0.5357], ["F", "4e", 0.3107, 0.6588, 0.2428], ["F", "4e", 0.3102, 0.5022, 0.907], ["F", "4e", 0.3109, 0.6999, 0.0693], ["F", "4e", 0.3165, 0.0455, 0.2301], ["F", "4e", 0.3314, 0.1707, 0.8487], ["F", "4e", 0.3555, 0.0804, 0.0401], ["F", "4e", 0.3984, 0.1386, 0.6499]], "relaxed_in": "r²SCAN", "starting_structure": "a calculated one from the Materials Project"}, "values": {"gap_slope_with_pressure_meV_per_GPa": 9.9, "gap_slope_with_log_volume_eV": -0.47, "least_direct_gap_slope_with_log_volume_eV": -0.56, "hydrostatic_bulk_modulus_GPa": 46.9}, "ground_state": {"method": "r²SCAN", "program": "dft", "energy_above_hull_meV_per_atom": 21, "band_gap_eV": 5.84, "magnetic_order": "none"}, "notes_on_the_results": {"notes": ["With 2% less and more volume (steps of 0.02 in ln V), and the shape and atoms relaxed, the pressure changes by +0.98 and −0.90 GPa, which is a bulk modulus of 46.9 GPa. Each 1% of volume changes a by 0.26%, b by 0.39% and c by 0.34%, and the angles too.", "The r²SCAN gap changes by +8 meV when squeezed and by −11 meV when stretched, so dE/d ln V is −0.47 eV and dE/dP is 9.9 meV per GPa.", "The least direct gap changes by +9 meV when squeezed and by −13 meV when stretched, so its dE/d ln V is −0.56 eV and its dE/dP is 11.9 meV per GPa.", "A slope of under 1 eV in the volume is within the method's error, so even its sign is unsure.", "The remaining notes are on the crystal's structure and ground state.", "Learned potentials relaxed some other structures of this formula and put them higher, and DFT didn't calculate them, so one may still be lower."]}, "run_times": {"this_property": ["r²SCAN relaxation in a fixed cell, 7 runs (56 atoms, 50 k-points): from 45 s (3 steps) to 3.1 min (5 steps) on 16 vCPUs (Intel Xeon), summing to 12 min.", "r²SCAN single point with band energies, 3 runs (56 atoms, 12 k-points, bands at 35 k-points): 30 to 42 s each on 16 vCPUs (Intel Xeon), summing to 1.8 min.", "Together these used 3.7 vCPU-hours."]}}